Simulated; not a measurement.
{"formula": "Cs2GeCl6", "space_group": "Fm-3m", "property": "point defect", "of": {"defect": "Sb on Ge's site"}, "method": {"name": "HSE06 supercell at one k-point, with the atoms held where r²SCAN+rVV10 left them after a search in PBEsol, and corrected for its size", "program": "VASP 6.6.1, with our DFT code for the band gap and the permittivities, and pydefect 0.10.1 for the correction"}, "notes": ["Charges from +1 to −1 were calculated, in a supercell of 54 atoms whose images lie 12.4 Å apart. There, at one mean-value k-point, away from Γ, VASP relaxed eleven defect structures with PBEsol, and then, with r²SCAN+rVV10, the best at each charge that the defect held. A relaxation stops, often at its first step in the second functional, once it is predicted to gain under 4 meV more in the first or 8 meV in the second, and that gain is counted. One that runs out of steps may have up to 50 meV left. The size correction (after Kumagai and Oba) uses a static permittivity of 5.0.", "Only the nearest neighbours are listed, so longer bonds may be left out.", "The remaining notes are on the crystal's structure and ground state.", "The gap of a halide in r²SCAN+rVV10 is typically 25 to 35% too narrow, by our tests."], "caution": "Some of these results are doubtful; see the notes after them.", "structure": {"cell": {"a": 10.147}, "sites": [["Cs", "8c", 0.25, 0.25, 0.25], ["Ge", "4a", 0, 0, 0], ["Cl", "24e", 0.2281, 0, 0]], "relaxed_in": "r²SCAN+rVV10", "starting_structure": "a measured one from the Crystallography Open Database"}, "values": {"host_band_gap_eV": 3.46, "stable_charges": [1, 0, -1], "transition_levels": [{"charges": "+1/0", "above_valence_band_eV": 2.01, "below_conduction_band_eV": 1.46}, {"charges": "0/-1", "above_valence_band_eV": 2.71, "below_conduction_band_eV": 0.76}]}, "ground_state": {"method": "r²SCAN+rVV10", "program": "our DFT code", "energy_above_hull_meV_per_atom": 0, "magnetic_order": "none"}, "notes_on_the_results": {"notes": ["VASP then ran HSE06 on three of the defect's structures and on the perfect cell, with the atoms held. Those are the states that were stable in r²SCAN or might become so, and the hybrid hasn't tested any other charge. The valence-band top is the perfect cell's highest level, moved by r²SCAN's step from its k-point to the true top, and the gap of 3.5 eV is HSE06's by our DFT code.", "As the Fermi level rises through the gap, the defect's charge goes from +1 to 0, then −1. (+1/0) lies 2.01 eV above the valence-band top and 1.46 eV below the conduction-band bottom. (0/−1) lies 2.71 eV above the valence-band top and 0.76 eV below the conduction-band bottom.", "Counting from the valence-band top, the study from r²SCAN+rVV10's energies, in the same gap, has (+1/0) at 1.81 eV; (0/−1) at 2.61 eV.", "At a charge of +1, it has 6 Cl at 2.39 Å, where Ge had 6 Cl at 2.32 Å. At a charge of 0, with one unpaired electron and 98% of the atoms' spin on one Sb and six Cl, it has 6 Cl at 2.51 Å, where Ge had 6 Cl at 2.32 Å. At a charge of −1, it has 6 Cl at 2.66 Å, where Ge had 6 Cl at 2.32 Å.", "HSE06 often makes so wide a gap too narrow, by a few tenths of an eV or, in the widest, by over 2 eV, so levels may lie further from one edge or both than is given, and one just inside the true gap may be missed."], "on_the_method": {"known_error": "Twenty donors' levels were 0.13 eV from measured ones on average, but the eight deeper than 0.1 eV were 0.3 off and the worst 1.2."}}, "run_times": {"this_property": ["Our DFT code, r²SCAN single point, 2 runs (9 atoms): 6 s (4×4×4 k-mesh) and 7 s (6×6×6 k-mesh) on 4 vCPUs (AMD EPYC).", "Our DFT code, r²SCAN single point with band energies, 2 runs (9 atoms, 4×4×4 k-mesh): 6 s (bands at 20 k-points) and 6 s (bands at 2 k-points) on 4 vCPUs (AMD EPYC).", "Our DFT code, HSE06 single point (9 atoms, 4×4×4 k-mesh): 11 s on 16 vCPUs (AMD EPYC).", "Our DFT code, r²SCAN single point with band energies (9 atoms, 4×4×4 k-mesh, bands at 4 k-points): 7 s on 4 vCPUs (Intel Xeon).", "Our DFT code, r²SCAN DFPT Γ-point phonons, permittivity and Born charges with their ground state (9 atoms, 4×4×4 k-mesh, further k-points of its own for the field's response): 11 s on 16 vCPUs (AMD EPYC).", "pydefect, finite-size charge corrections, 12 runs: 2 to 3 s each on 4 vCPUs (AMD EPYC), summing to 26 s.", "Its runs, timed or not, include those on the perfect crystal, and the semilocal search for the defect's structures."]}}